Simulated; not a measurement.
{"formula": "Dy2Co7B3", "space_group": "P6/mmm", "property": "surface energy and work function", "of": {"face": "(0 0 0 1)", "terminations": ["DyCo2, with 3 Co at 1.93 Å beneath it as cut", "3 Co, with Dy at 1.39 Å beneath it as cut"]}, "method": {"name": "r²SCAN on a slab", "program": "our DFT code", "known_error": "In our r²SCAN tests on four faces of Fe and Ni, work functions were 0.25 to 1.0 eV too low, and Fe's mean surface energy matched measurement; other magnets' are untested."}, "notes": ["The slab was started in the crystal's magnetic order, and no other was tried at the face.", "The surface stress is rough: in our test on one face of a metal, it went from 0.8 to 1.9 N/m with the mesh and the thickness.", "The moments are sizes, for each element's outermost atoms, however deep those lie. Each is within a sphere whose radius is about 0.4 of its atom's shortest bond, so a change in that bond at the face changes the value by that alone.", "The cut breaks 27.5 Co–Co (2.41 Å), 27.5 Dy–Co (3.17 Å) and 4.6 Dy–Dy (3.32 Å) bonds per nm², for the two new faces together.", "The slab's two sides differ, so its energy and stress are their means, and any pair of numbers is in the order of the terminations.", "The slab is bare and stoichiometric. A learned potential (PET-OMat) chose its cut and starting positions, from which r²SCAN relaxed it, with its middle held. A reconstruction may have been missed, and no other thickness was tried.", "The remaining notes are on the crystal's structure and ground state.", "Dy is calculated as trivalent, with its 4f electrons held in the core, so their moment and levels are left out. Its PAW file is pslibrary's, regenerated with an added f projector that was set by agreement with VASP.", "r²SCAN puts the magnetic metals Cr, Fe and Co too low in energy beside many of their compounds, so one that has been made can seem unstable, most of all where that element is among its competing phases.", "r²SCAN can give a metal moments that are too large, or that the real one lacks, and can choose the wrong order."], "caution": "Some of these results are doubtful; see the notes after them.", "structure": {"cell": {"a": 5.02, "c": 12.584}, "sites": [["Dy", "1a", 0, 0, 0], ["Dy", "1b", 0, 0, 0.5], ["Dy", "2e", 0, 0, 0.2638], ["Co", "2c", "1/3", "2/3", 0], ["Co", "6i", 0.5, 0, 0.1534], ["Co", "6i", 0.5, 0, 0.3851], ["B", "2d", "1/3", "2/3", 0.5], ["B", "4h", "1/3", "2/3", 0.2706]], "relaxed_in": "r²SCAN", "starting_structure": "a measured one from the Crystallography Open Database", "slab": {"atoms": 24, "thickness_A": 12.6, "surface_cell": {"a": 5.02, "b": 5.02, "gamma": 120.0}}}, "values": {"mean_surface_energy_J_per_m2": 2.15, "work_function_eV": [3.89, 4.61], "mean_tensile_surface_stress_averaged_over_directions_N_per_m": 0.2, "outer_atoms_move_out_from_slab_middle_A": [{"Dy": -0.02, "Co": -0.07}, {"Co": -0.08}], "moment_within_spheres_of_topmost_atoms_μB": [{"Co": 1.96}, {"Co": 1.4}], "their_moment_within_spheres_in_the_crystal_μB": [{"Co": 1.95}, {"Co": 1.35}]}, "ground_state": {"method": "r²SCAN", "program": "our DFT code", "energy_above_hull_meV_per_atom": 33, "magnetic_order_without_4f_moments": "ferromagnetic"}, "notes_on_the_results": {"notes": ["Those differ slightly, which adds to the error of any difference between the runs, and can by itself fail a check."]}, "run_times": {"this_property": ["The learned potential PET-OMat, first guess at the structure, which DFT may not use (24 atoms): 11 s on 4 vCPUs (AMD EPYC).", "The learned potential PET-OMat, screening and relaxations of candidate slabs, 3 runs (at most 96 atoms): from 43 s (1 face) to 1.8 min (5 faces) on 16 vCPUs, summing to 3.5 min.", "Our DFT code, r²SCAN relaxation in a fixed cell, 4 runs (spin-polarised, cell with vacuum): from 55 s (24 atoms, 64 k-points, 5 steps) to 32 min (72 atoms, 24 k-points, 8 steps) on 16 vCPUs, summing to 63 min.", "Our DFT code, r²SCAN single point, 6 runs (spin-polarised): from 22 s (24 atoms, 121 k-points, cell with vacuum) to 30 min (72 atoms, 44 k-points, cell with vacuum) on 16 vCPUs, summing to 69 min.", "Our DFT code, r²SCAN single point (24 atoms, 726 k-points, spin-polarised): 3.1 min on 16 vCPUs (Intel Xeon).", "Together these used 37 vCPU-hours.", "These runs were for 4 cuts of its faces together."]}}